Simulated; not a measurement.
{"formula": "C9H11Cl3N2O5", "space_group": "P-1", "property": "effective masses", "method": {"name": "r²SCAN+rVV10 without spin–orbit coupling or phonons, as the bare bands' conductivity masses, averaged over each edge's carriers at 300 K", "program": "The DFT code and BoltzTraP2 26.3.1"}, "notes": ["A carrier's mass is the harmonic mean over directions.", "The distance to the next band is the least at one k-point, among the states within 0.1 eV of the edge.", "A density-of-states mass gives the effective density of states at 300 K, and can lie under the conductivity mass where a band isn't parabolic.", "Values are capped at 50 mₑ. A heavier mass is only rough, and the interpolation's noise can make it far too light.", "Coordinates of k are in the reciprocal axes of the conventional cell.", "The remaining notes are on the crystal's structure and ground state.", "In a crystal of molecules, the gap in r²SCAN+rVV10 was typically 35 to 45% narrower than by G₀W₀ in our tests."], "values": {"electron_mass_mₑ": 30, "electron_masses_by_direction_mₑ": {"at 10° from b": 12, "at 4° from a": "over 50", "normal to the ab plane": "over 50"}, "electron_density_of_states_mass_mₑ": 15, "effective_density_of_conduction_states_at_300_K_per_cm3": 1.4e+21, "conduction_bottom_at": "zone-boundary point k = (0, 0.5, 0)", "distance_to_the_next_conduction_band_eV": 0.07, "hole_mass_mₑ": 5.2, "hole_masses_by_direction_mₑ": {"at 2° from a": 2.0, "at 13° from the normal to the ab plane": 14, "at 14° from b": "over 50"}, "hole_density_of_states_mass_mₑ": 5.0, "effective_density_of_valence_states_at_300_K_per_cm3": 2.8e+20, "valence_top_at": "zone-boundary point k = (0, 0.5, 0)", "distance_to_the_next_valence_band_eV": 0.22}, "structure": {"cell": {"a": 6.7, "b": 8.074, "c": 12.219, "alpha": 101.8, "beta": 94.19, "gamma": 96.4}, "sites": [["C", "2i", 0.0943, 0.1788, 0.1716], ["C", "2i", 0.2392, 0.0832, 0.5218], ["C", "2i", 0.2517, 0.2015, 0.0848], ["C", "2i", 0.2587, 0.2453, 0.5893], ["C", "2i", 0.2991, 0.9509, 0.5679], ["C", "2i", 0.337, 0.2775, 0.7019], ["C", "2i", 0.3462, 0.4508, 0.7755], ["C", "2i", 0.3818, 0.9772, 0.6784], ["C", "2i", 0.3993, 0.1407, 0.7434], ["H", "2i", 0.057, 0.6662, 0.0571], ["H", "2i", 0.1616, 0.5055, 0.0693], ["H", "2i", 0.179, 0.0582, 0.4347], ["H", "2i", 0.2136, 0.3504, 0.5547], ["H", "2i", 0.2183, 0.4542, 0.8264], ["H", "2i", 0.3363, 0.5468, 0.7251], ["H", "2i", 0.3838, 0.2219, 0.9149], ["H", "2i", 0.3798, 0.7446, 0.1251], ["H", "2i", 0.4304, 0.8729, 0.7121], ["H", "2i", 0.4813, 0.9419, 0.12], ["H", "2i", 0.5158, 0.5134, 0.1672], ["O", "2i", 0.1559, 0.6249, 0.1036], ["O", "2i", 0.2068, 0.2902, 0.0152], ["O", "2i", 0.2192, 0.7599, 0.3981], ["O", "2i", 0.3124, 0.6611, 0.5432], ["O", "2i", 0.4085, 0.1361, 0.094], ["N", "2i", 0.2756, 0.7787, 0.4982], ["N", "2i", 0.4837, 0.1708, 0.8598], ["Cl", "2i", 0.1068, 0.9857, 0.2182], ["Cl", "2i", 0.1568, 0.3564, 0.2875], ["Cl", "2i", 0.1557, 0.8234, 0.8882]], "relaxed_in": "r²SCAN+rVV10", "starting_structure": "a measured one from the Crystallography Open Database"}, "ground_state": {"method": "r²SCAN+rVV10", "program": "dft", "energy_above_hull_meV_per_atom": 343, "magnetic_order": "none"}, "notes_on_the_results": {"notes": ["Electrons, whose edge lies at the zone-boundary point k = (0, 0.5, 0): 11.9 mₑ at 10° from b, 71 at 4° from a and 7300 normal to the ab plane, with a harmonic mean of 30.5. Their density-of-states mass, with all bands and valleys, is 14.7 mₑ. At the edge's own wavevector, the next band lies 0.18 eV higher. Among the states within 0.1 eV of the edge, that vertical distance falls to about 0.07 eV.", "Holes, whose edge lies at the zone-boundary point k = (0, 0.5, 0): 2.01 mₑ at 2° from a, 14.1 at 13° from the normal to the ab plane and 70 at 14° from b, with a harmonic mean of 5.15. Their density-of-states mass, with all bands and valleys, is 5.03 mₑ. At the edge's own wavevector, the next band lies 0.41 eV lower. Among the states within 0.1 eV of the edge, that vertical distance falls to about 0.22 eV.", "The remaining notes are on the crystal's structure and ground state.", "Its volume ends 7% smaller than in the measured structure from which it began. The calculation leaves out thermal and zero-point expansion."], "on_the_method": {"known_error": "We have no test on crystals of molecules or on bands as narrow as its electrons' and holes', whose masses depend strongly on the functional, and whose real carriers often hop as small polarons."}}, "run_times": {"this_property": ["r²SCAN+rVV10 single point with band energies, 5 runs (60 atoms, 18 k-points): from 7 s (bands at 1 k-point) to 61 s (bands at 320 k-points) on 16 vCPUs (AMD EPYC), summing to 2.7 min.", "BoltzTraP2, band interpolation and Boltzmann transport (60 atoms, 6 bands, 249 irreducible k-points): 4 s on 4 vCPUs (AMD EPYC).", "Together these used 43 vCPU-minutes."]}}